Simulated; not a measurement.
{"formula": "Ba3PN", "space_group": "P6_3/mmc", "property": "quasiparticle band gap", "method": {"name": "G₀W₀ from r²SCAN, without phonons or spin–orbit coupling, but for the values that name the coupling", "program": "dft", "known_error": "In our tests on 44 semiconductors without heavy atoms, none an oxide, G₀W₀ from r²SCAN missed the measured band gap by 0.15 eV on average, and was more often too wide."}, "notes": ["For the gap with spin–orbit coupling, each band edge is moved as the coupling moves it in r²SCAN.", "The DFT code gives the quasiparticle levels, and our own scripts extrapolate them in plane waves and k-points and interpolate them onto a denser mesh of k-points."], "structure": {"cell": {"a": 7.184, "c": 6.465}, "sites": [["Ba", "6h", 0.8336, 0.6672, 0.25], ["P", "2c", "1/3", "2/3", 0.25], ["N", "2a", 0, 0, 0]], "relaxed_in": "r²SCAN+rVV10", "starting_structure": "a calculated one from the Alexandria database"}, "values": {"band_gap_eV": 1.54, "gap_type": "direct", "valence_top_at": "Γ", "conduction_bottom_at": "Γ", "least_direct_gap_eV": 1.54, "numerical_error_eV": 0.06, "quasiparticle_weight_at_valence_top": 0.73, "quasiparticle_weight_at_conduction_bottom": 0.78, "gap_between_the_same_states_in_r²SCAN_eV": 1.08, "gap_between_the_same_states_with_bare_exchange_eV": 7.1, "band_gap_with_spin_orbit_eV": 1.53, "least_direct_gap_with_spin_orbit_eV": 1.53}, "ground_state": {"method": "r²SCAN+rVV10", "program": "dft", "energy_above_hull_meV_per_atom": 14, "band_gap_eV": 1.06, "magnetic_order": "none"}, "notes_on_the_results": {"notes": ["G₀W₀ starts from r²SCAN without rVV10, whose gap on this structure is 1.08 eV.", "On 64 k-points, with the screening and the empty bands cut off at 100 eV, G₀W₀'s gap is an unconverged 1.26 eV. Extrapolating the mesh, from 27 and 64 points, changes that by +0.02 eV. Extrapolating the basis, by runs with harder PAW files and cutoffs of up to 260 eV on a coarser mesh, and by a remainder that is fitted to higher cutoffs in small cells, changes it by +0.26 eV. The numerical error is about ±0.06 eV, mostly from the basis.", "Spin–orbit coupling changes r²SCAN's gap by under 0.02 eV.", "The remaining notes are on the crystal's structure and ground state.", "The crystal lies 14 meV per atom above another structure of this formula, one from our own calculations in space group P2_1/c."]}, "run_times": {"this_property": ["G₀W₀@r²SCAN quasiparticle energies with their ground state, 4 runs (10 atoms): from 19 s (2×2×2 k-mesh, 696 bands, 100 eV screening cutoff) to 93 s (2×2×2 k-mesh, 1,431 bands, 165 eV screening cutoff) on 4 vCPUs, summing to 3.1 min.", "G₀W₀@r²SCAN quasiparticle energies with their ground state, 2 runs (10 atoms): 34 s (4×4×4 k-mesh, 696 bands, 100 eV screening cutoff) and 1.9 min (2×2×2 k-mesh, 2,791 bands, 260 eV screening cutoff) on 16 vCPUs (AMD EPYC).", "r²SCAN+rVV10 single point with band energies (10 atoms, 4×4×4 k-mesh, bands at 13 k-points): 8 s on 4 vCPUs (Intel Xeon).", "r²SCAN single point, 2 runs (10 atoms): 8 s (4×4×4 k-mesh) and 10 s (162 k-points) on 4 vCPUs (AMD EPYC).", "r²SCAN single point with band energies, 2 runs (10 atoms, 4×4×4 k-mesh): 8 s (bands at 3 k-points) and 12 s (bands at 40 k-points) on 4 vCPUs (AMD EPYC).", "r²SCAN+SOC single point with band energies (10 atoms, 4×4×4 k-mesh, with a search for the band edges over many further k-points): 11 s on 16 vCPUs (AMD EPYC).", "Together these used 58 vCPU-minutes."]}}